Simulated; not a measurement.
{"formula": "Ca3Cu6P5", "space_group": "Pmmn", "property": "relaxed structure and formation energy", "method": {"name": "r²SCAN", "program": "dft", "known_error": "On compounds other than oxides and halides in our tests, it missed measured formation enthalpies by 0.06 eV per atom and volumes by 1.6% on average. Its competing phases and elements may have used any of our builds. Put on one zero, their energies agreed within 0.13 meV per atom in nine of ten, but about one magnetic run in fifty ended in another state."}, "notes": ["A learned potential took the relaxation's first steps, and DFT finished it. No distortion of lower symmetry was looked for, except any that an order of spins or orbitals brings, so the crystal may be unstable against one.", "The hull is built from a list of measured and predicted phases of these elements, in the same method. Most of those were relaxed by a learned potential and then loosely by DFT, which in a few left the potential's cell as it was.", "In our tests the cohesive energies of 22 transition metals missed by 0.4 eV per atom on average, and a compound carries its elements' errors in proportion.", "The states at the Fermi level are averaged over about 0.1 eV.", "A label such as Ca1 counts that element's sites, in the structure's order.", "The formation energy is relative to fcc Ca, fcc Cu and black P (measured enthalpies usually start from red P or else from white P, which lies higher).", "Our list of phases has no other structure of this formula, so none was compared."], "values": {"formation_energy_eV_per_atom": -0.666, "energy_above_hull_meV_per_atom": 36, "cohesive_energy_eV_per_atom": 3.99, "band_gap_eV": 0.0, "states_at_fermi_level_per_eV_per_atom": 0.3, "unenhanced_sommerfeld_coefficient_mJ_per_K2_per_mol_of_atoms": 0.7, "density_g_per_cm3": 4.89, "volume_Å3_per_atom": 15.91, "magnetic_order": "none", "dimensions_of_bonding": 3, "is_polar": false, "nearest_neighbours_Å": {"Cu–P": 2.34, "Ca–P": 2.94}, "neighbours": {"Ca1": "6 P (4 at 2.94 and 2 at 3.03 Å) and 10 Cu at 3.02 to 3.19 Å [CaP₆ trigonal prism; 1 more P at 3.69 Å]", "Ca2": "6 P (2 at 2.94, 2 at 2.95 and 2 at 3.07 Å) and 7 Cu at 2.98 to 3.19 Å [CaP₆ trigonal prism; 1 more P at 3.61 Å]", "Cu1": "4 P at 2.45 Å, 2 Cu at 2.47 Å and 4 Ca (2 at 3.08 and 2 at 3.18 Å)", "Cu2": "4 P (2 at 2.34 and 2 at 2.41 Å), 4 Cu at 2.76 Å and 2 Ca at 3.02 Å [CuP₄ tetrahedron]", "Cu3": "4 P (1 at 2.36, 2 at 2.37 and 1 at 2.42 Å) and 4 Cu (2 at 2.70 and 2 at 2.76 Å) [CuP₄ tetrahedron]", "Cu4": "4 P (1 at 2.35, 2 at 2.39 and 1 at 2.41 Å), 1 Cu at 2.47 Å and 2 Ca at 2.98 Å [CuP₄, with angles of 91, 107, 119 and 121°]", "P1": "4 Cu (2 at 2.34 and 2 at 2.36 Å) and 4 Ca at 2.94 Å", "P2": "5 Cu (2 at 2.39, 1 at 2.41 and 2 at 2.45 Å) and 3 Ca (1 at 3.03 and 2 at 3.07 Å)", "P3": "5 Cu at 2.35 to 2.42 Å and 4 Ca (2 at 2.94 and 2 at 2.95 Å)"}, "shortest_distances_of_other_pairs_Å": {"Ca–Ca": 3.71}, "lowest_mixture_of_other_formulas": [{"formula": "CaCu4P2", "space_group": "P4_2/mnm", "share_of_atoms": 0.4, "formation_energy_eV_per_atom": -0.514, "structure_is_from": "the Materials Project"}, {"formula": "Ca2Cu3P4", "space_group": "Ibam", "share_of_atoms": 0.386, "formation_energy_eV_per_atom": -0.733, "structure_is_from": "OQMD"}, {"formula": "CaCuP", "space_group": "P6_3/mmc", "share_of_atoms": 0.214, "formation_energy_eV_per_atom": -0.997, "structure_is_from": "the Materials Project"}], "energy_above_that_mixture_meV_per_atom": 36}, "structure": {"origin_choice": 2, "cell": {"a": 3.827, "b": 11.735, "c": 9.919}, "sites": [["Ca", "2a", 0.25, 0.25, 0.2481], ["Ca", "4e", 0.25, 0.5921, 0.2486], ["Cu", "2b", 0.25, 0.75, 0.4962], ["Cu", "2b", 0.25, 0.75, 0.9872], ["Cu", "4e", 0.25, 0.0812, 0.006], ["Cu", "4e", 0.25, 0.5654, 0.6159], ["P", "2a", 0.25, 0.25, 0.8765], ["P", "4e", 0.25, 0.1201, 0.5122], ["P", "4e", 0.25, 0.5792, 0.8522]], "relaxed_in": "r²SCAN", "before_relaxation": {"source": "a calculated one from the Alexandria database", "space_group": "Pmmn", "origin_choice": 2, "cell": {"a": 3.87, "b": 11.8, "c": 9.925}, "sites": [["Ca", "2a", 0.25, 0.25, 0.2469], ["Ca", "4e", 0.25, 0.5916, 0.2471], ["Cu", "2b", 0.25, 0.75, 0.4947], ["Cu", "2b", 0.25, 0.75, 0.9889], ["Cu", "4e", 0.25, 0.0814, 0.0056], ["Cu", "4e", 0.25, 0.5643, 0.6148], ["P", "2a", 0.25, 0.25, 0.8742], ["P", "4e", 0.25, 0.1204, 0.5125], ["P", "4e", 0.25, 0.5795, 0.8524]]}}, "notes_on_the_results": {"notes": ["Through its 6 P, Ca1 shares edges with 4 Ca and 10 Cu, and corners with 8 Ca (Ca–P–Ca 136 to 140°) and 10 Cu. Through its 6 P, Ca2 shares faces with 2 Ca, edges with 2 Ca and 8 Cu, and corners with 6 Ca (Ca–P–Ca 130 to 140°) and 12 Cu. Through its 4 P, each Cu shares edges with 4 to 5 Ca and 3 to 4 Cu, and corners with 3 to 8 Ca and 6 to 10 Cu (Cu–P–Cu 107 to 141°).", "No lower state came from starting with parallel spins."]}, "run_times": {"relaxation_and_ground_state": ["The learned potential PET-MAD, first guess at the structure, which DFT may not use (28 atoms): 14 s on 4 vCPUs (AMD EPYC).", "r²SCAN single point (28 atoms, 20 k-points, spin-polarised): 47 s on 4 vCPUs (Intel Xeon).", "r²SCAN single point, 4 runs (28 atoms): from 13 s (84 k-points, light settings) to 49 s (216 k-points) on 16 vCPUs (Intel Xeon), summing to 1.9 min.", "r²SCAN relaxation (28 atoms, 80 k-points, 5 steps): 36 s on 16 vCPUs (Intel Xeon).", "r²SCAN single point with band energies (28 atoms, 108 k-points, bands at 117 k-points): 83 s on 16 vCPUs (Intel Xeon).", "Together these used 66 vCPU-minutes."]}}